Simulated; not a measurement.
{"series": "CH3N(CH)CH3* + O* → CH3N(C)CH3* + OH*, on the clean faces of conductors", "what_changes": "the face", "about": "These values are gathered from the members' own records, and the series may have further members that aren't given here. A pair of members is compared in the methods that have both. The methods disagree on it if two put it in opposite orders, each by more than any stated margin, and it's otherwise too close to tell if one is within that margin. Signs are counted likewise. A percentage is null where the mean size is within the margin. Agreement between methods doesn't show that they're right.", "quantities": [{"quantity": "the reaction's energy, in eV", "methods_and_checks": ["Plane-wave PAW DFT. rev-vdW-DF2 made the structures and vibrations, from starts that learned potentials proposed, and r²SCAN+rVV10, optB88-vdW and RPBE are single points on those structures. optB88-vdW is close kin to rev-vdW-DF2, so their agreement shows little, and RPBE has no dispersion, so it binds large fragments too weakly. A star marks what is adsorbed. Each fragment is alone in its cell on a clean face, where a film that grows is crowded and rough. Energies are electronic, with no zero-point energy unless they say so. Against 9 binding energies of H, O and small molecules on Ru, Rh and Ir, derived from measurements, the mean absolute error was 0.33 eV (29% of the mean size) in rev-vdW-DF2, 0.49 (43%) in r²SCAN+rVV10, 0.33 (29%) in optB88-vdW and 0.29 (25%) in RPBE. In rev-vdW-DF2, all of them were too strong. RPBE's error is mostly that of NH₃ and two alkanes, which it binds too weakly or not at all. In rev-vdW-DF2, 7 differences between them of over 0.2 eV (0.61 on average) were 25% off, and 100% had the right sign. So rev-vdW-DF2 missed our pass mark (0.2 eV and 25%, with differences under 50% off and 85% right in sign). Trends between faces are barely tested. No measured case had a halogen, a precursor or a large ligand, or was on Mo or a compound."], "members": [{"member": "Ru(0001)", "rev-vdW-DF2": 0.07, "r²SCAN+rVV10": 0.04, "optB88-vdW": 0.12, "RPBE": -0.03}, {"member": "W(110)", "rev-vdW-DF2": 0.7, "r²SCAN+rVV10": 0.71, "optB88-vdW": 0.69, "RPBE": 0.65}], "agreement": {"margin": 0.05, "all methods but RPBE": {"on_each_member's_sign": {"agree": 1, "disagree": 0, "too_close_to_tell": 1}, "on_each_pair's_order": {"agree": 1, "disagree": 0}}, "all methods": {"on_each_member's_sign": {"agree": 1, "disagree": 0, "too_close_to_tell": 1}, "on_each_pair's_order": {"agree": 1, "disagree": 0}}, "r²SCAN+rVV10 against rev-vdW-DF2": {"on_each_member's_sign": {"agree": 1, "disagree": 0, "too_close_to_tell": 1}, "on_each_pair's_order": {"agree": 1, "disagree": 0}, "mean_difference": -0.01, "mean_absolute_difference_as_percent_of_the_mean_size": 5.2, "mean_absolute_difference_in_changes_between_members_as_percent_of_their_mean_size": 6.3}, "optB88-vdW against rev-vdW-DF2": {"on_each_member's_sign": {"agree": 2, "disagree": 0}, "on_each_pair's_order": {"agree": 1, "disagree": 0}, "mean_difference": 0.02, "mean_absolute_difference_as_percent_of_the_mean_size": 7.8, "mean_absolute_difference_in_changes_between_members_as_percent_of_their_mean_size": 9.5}, "RPBE against rev-vdW-DF2": {"on_each_member's_sign": {"agree": 1, "disagree": 0, "too_close_to_tell": 1}, "on_each_pair's_order": {"agree": 1, "disagree": 0}, "mean_difference": -0.075, "mean_absolute_difference_as_percent_of_the_mean_size": 19.5, "mean_absolute_difference_in_changes_between_members_as_percent_of_their_mean_size": 7.9}}}, {"quantity": "the barrier, as the rise from the reactants to the highest of them, the top and the products, in eV", "methods_and_checks": ["Plane-wave PAW DFT. rev-vdW-DF2 made the structures and vibrations, from starts that learned potentials proposed, and r²SCAN+rVV10, optB88-vdW and RPBE are single points on those structures. optB88-vdW is close kin to rev-vdW-DF2, so their agreement shows little, and RPBE has no dispersion, so it binds large fragments too weakly. A star marks what is adsorbed. Each fragment is alone in its cell on a clean face, where a film that grows is crowded and rough. Energies are electronic, with no zero-point energy unless they say so. Against 15 barriers of small molecules on Ru, Rh, Ir and NiAl, derived from measurements (three are those of functionals that match molecular beams, one of them RPBE), the mean absolute error was 0.41 eV (46% of the mean size) in rev-vdW-DF2, 0.50 (55%) in r²SCAN+rVV10, 0.35 (39%) in optB88-vdW and 0.16 (18%) in RPBE. On average rev-vdW-DF2 put the 7 from the gas 0.56 eV (77%) too low, the 5 splittings on the surface 0.29 eV (31%) too low and the 3 recombinations 0.28 eV (22%) too high. In rev-vdW-DF2, 29 differences between them of over 0.2 eV (0.87 on average) were 58% off, and 86% had the right sign. So rev-vdW-DF2 missed our pass mark (0.2 eV and 25%, with differences under 50% off and 85% right in sign). RPBE met it. Trends between faces are barely tested. No measured case had a halogen, a precursor or a large ligand, or was on Mo or a silicide."], "members": [{"member": "Ru(0001)", "rev-vdW-DF2": 1.25, "r²SCAN+rVV10": 1.3, "optB88-vdW": 1.34, "RPBE": 1.22}, {"member": "W(110)", "rev-vdW-DF2": 1.18, "r²SCAN+rVV10": 1.27, "optB88-vdW": 1.23, "RPBE": 1.19}], "agreement": {"margin": 0.05, "all methods but RPBE": {"on_each_member's_sign": {"agree": 2, "disagree": 0}, "on_each_pair's_order": {"agree": 0, "disagree": 0, "too_close_to_tell": 1}}, "all methods": {"on_each_member's_sign": {"agree": 2, "disagree": 0}, "on_each_pair's_order": {"agree": 0, "disagree": 0, "too_close_to_tell": 1}}, "r²SCAN+rVV10 against rev-vdW-DF2": {"on_each_member's_sign": {"agree": 2, "disagree": 0}, "on_each_pair's_order": {"agree": 0, "disagree": 0, "too_close_to_tell": 1}, "mean_difference": 0.07, "mean_absolute_difference_as_percent_of_the_mean_size": 5.8, "mean_absolute_difference_in_changes_between_members_as_percent_of_their_mean_size": 57.1}, "optB88-vdW against rev-vdW-DF2": {"on_each_member's_sign": {"agree": 2, "disagree": 0}, "on_each_pair's_order": {"agree": 1, "disagree": 0}, "mean_difference": 0.07, "mean_absolute_difference_as_percent_of_the_mean_size": 5.8, "mean_absolute_difference_in_changes_between_members_as_percent_of_their_mean_size": 57.1}, "RPBE against rev-vdW-DF2": {"on_each_member's_sign": {"agree": 2, "disagree": 0}, "on_each_pair's_order": {"agree": 0, "disagree": 0, "too_close_to_tell": 1}, "mean_difference": -0.01, "mean_absolute_difference_as_percent_of_the_mean_size": 1.6, "mean_absolute_difference_in_changes_between_members_as_percent_of_their_mean_size": 57.1}}}]}